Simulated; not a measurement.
{"formula": "Ag2HfSn", "space_group": "P4/mmm", "property": "Bader charges", "method": {"name": "r²SCAN, with Bader's analysis of the density", "program": "our DFT code", "known_error": "In our tests on over 100 crystals, our DFT code's and VASP's mean charges of an element differed by 0.01 e in the median, and by about 0.3 e at most, in perchlorates, where our DFT code's match a calculation with all the electrons."}, "notes": ["A Bader charge is not an oxidation state: in a salt it's usually smaller, and in an alloy it also counts how the atoms share the space.", "Our own script averages the atoms' charges, and gives any maximum of the density on a bond between two like atoms of a non-metal or metalloid to those atoms.", "Electrons between the atoms, as in an electride, count as an atom's unless the density has a maximum there.", "The values leave out spin–orbit coupling."], "structure": {"cell": {"a": 4.126, "c": 4.624}, "sites": [["Ag", "2e", 0, 0.5, 0.5], ["Hf", "1a", 0, 0, 0], ["Sn", "1c", 0.5, 0.5, 0]], "relaxed_in": "r²SCAN", "starting_structure": "a calculated one from the Alexandria database"}, "values": {"mean_charges_e": {"Ag": -0.44, "Hf": 1.45, "Sn": -0.58}, "mean_basin_volumes_Å3": {"Ag": 19.8, "Hf": 15.6, "Sn": 23.6}}, "ground_state": {"method": "r²SCAN", "program": "our DFT code", "energy_above_hull_meV_per_atom": 106, "magnetic_order": "none"}, "run_times": {"this_property": ["Our DFT code, r²SCAN single point with Bader charges (4 atoms, 2,560 k-points): 17 s on 4 vCPUs (AMD EPYC)."]}}